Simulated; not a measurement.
{"formula": "Cs2NpNb3O12", "space_group": "R-3m", "property": "refractive index and optical absorption", "method": {"name": "r²SCAN with spin–orbit coupling, by independent particles, with the shift that would give HSE06's gap without the coupling, and without excitons, local fields or phonons", "program": "dft", "known_error": "In our tests it missed 15 measured gaps of compounds of Tl, Pb or Bi by 0.4 eV on average, mostly too low, and eight refractive indices were 4% too high."}, "notes": ["Each transition is smeared by 0.1 eV, which limits how well an onset is placed.", "The remaining notes are on the crystal's structure and ground state.", "Where empty 5f levels set the gap, that in r²SCAN can be far narrower than a hybrid functional's, and we haven't tested it against measurement.", "With spin–orbit coupling a gap in r²SCAN is usually too narrow, so it needn't be nearer the real one than the gap without."], "caution": "Some of these results are doubtful; see the notes after them.", "structure": {"cell": {"a": 7.417, "c": 18.822}, "sites": [["Cs", "6c", 0, 0, 0.3852], ["Np", "3a", 0, 0, 0], ["Nb", "9d", 0.5, 0, 0.5], ["O", "18h", 0.1242, 0.8758, 0.1845], ["O", "18h", 0.1271, 0.8729, 0.938]], "relaxed_in": "r²SCAN", "starting_structure": "a calculated one from the Alexandria database"}, "values": {"refractive_index_at_long_wavelengths": 2.14, "electronic_permittivity": 4.57, "refractive_index_at_589_nm": 2.24, "refractive_index_at_589_nm_by_polarisation": {"across c": 2.26, "along c": 2.21}, "birefringence_at_long_wavelengths": 0.051, "birefringence_at_589_nm": 0.042, "abbe_number": null, "onset_of_direct_absorption_at_1_per_μm_eV": 2.69, "onset_above_band_gap_eV": 0.31, "onset_of_direct_absorption_at_10_per_μm_eV": 3.88, "direct_absorption_at_589_nm_per_μm": 0, "efficiency_of_an_ideal_solar_cell_0.5_μm_thick_by_direct_absorption_percent": 9.3}, "ground_state": {"method": "r²SCAN", "program": "dft", "energy_above_hull_meV_per_atom": 21, "magnetic_order": "none"}, "notes_on_the_results": {"notes": ["Every transition is moved up by 1.60 eV, which without the coupling would make the least direct gap 2.56 eV, as in HSE06. The coupling narrows r²SCAN's least direct gap by 0.17 eV, to 0.79 eV, which the shift makes 2.39 eV. It narrows r²SCAN's band gap by 0.17 eV, and the same change turns the 2.55 eV in HSE06 into 2.38 eV.", "Direct absorption that is under 1 per μm, but can still matter in a thick piece, begins at the least direct gap of 2.39 eV.", "Some polarisation reaches 1 per μm at 2.55 eV, and at 2.89 eV all of them do, a spread of 0.34 eV. By axis, it is first reached at 2.89 eV across c and 2.55 eV along c.", "Up to 9 eV, the mean ε₂, smoothed by 0.1 eV, has peaks of 3.4 at 4.3 eV and 7.7 at 6.4 eV.", "The mean index rises by 0.1045 from 656 to 486 nm, for an Abbe number of 11.9, which doesn't count, since the crystal absorbs at or near those wavelengths.", "Sunlight (AM1.5G) offers 7.7 mA/cm² above the band gap of 2.38 eV, of which a film 500 nm thick on a mirror, with no reflection at its front, absorbs 4.9. With only the radiative loss of a perfect absorber with that gap, a film's efficiency would be 9.3%. That is as uncertain as the absorption near the edge.", "Without the coupling, by the same functional and shift, absorption would reach 1 per μm at 3.42 eV, which is 0.87 eV above its band gap of 2.55 eV; the index at 589 nm would be 2.23; a film's efficiency would be 1.7%.", "With an empty 5f shell, the real absorption can begin far under HSE06's gap. UO₃'s begins about 1 eV under it (Wei et al., Chem. Sci. 16, 6744, 2025), and uranyl salts absorb from 2.5 eV (Skrodzki et al., Sci. Rep. 8, 11629, 2018), though our HSE06 gives UO₂F₂ a gap of 5.0 eV. The shift exceeds the unshifted direct gap with the coupling, so the strength of the absorption near the edge is uncertain. r²SCAN misplaces the f levels of Np, so the transitions from or to them are unreliable.", "HSE06's own gap with the coupling is 2.23 eV, where this spectrum takes 2.38."]}, "run_times": {"this_property": ["r²SCAN single point (18 atoms, 3×3×3 k-mesh): 10 s on 4 vCPUs (Intel Xeon).", "HSE06 single point with band energies (18 atoms, 4×4×4 k-mesh, bands at 1 k-point): 2.0 min on 16 vCPUs (Intel Xeon).", "r²SCAN+SOC single point with band energies (18 atoms, 4×4×4 k-mesh, with a search for the band edges over many further k-points): 3.3 min on 16 vCPUs (Intel Xeon).", "r²SCAN+SOC single point with independent-particle optics (18 atoms, 5×5×5 k-mesh, 15×15×15 k-mesh for the optics, 176 empty bands): 40 min on 32 vCPUs (Intel Xeon).", "r²SCAN single point with independent-particle optics (18 atoms, 5×5×5 k-mesh, 15×15×15 k-mesh for the optics, 88 empty bands): 5.0 min on 16 vCPUs (Intel Xeon).", "r²SCAN single point with independent-particle optics (18 atoms, 5×5×5 k-mesh, 88 empty bands, k·p interpolation between the k-points): 44 min on 4 vCPUs (Intel Xeon).", "Together these used 27 vCPU-hours."]}}